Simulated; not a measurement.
{"formula": "BeTe", "space_group": "P6_3/mmc", "property": "band gap", "method": {"name": "HSE06, without phonons or spin–orbit coupling, but for the values that name the coupling", "program": "dft", "known_error": "In our tests HSE06 closed several narrow gaps, of up to 0.3 eV, and an optical one of 0.75 eV. A zero can also be false where the real crystal has a lower symmetry."}, "notes": ["The calculation keeps the crystal's symmetry, so it could miss a gap that needs orbitals or charges to order, or atoms to pair."], "values": {"band_gap_eV": 0.0, "band_gap_with_spin_orbit_eV": 0.0}, "measured": ["Measured on BeTe (F-43m): band gap 2.8 eV (indirect).", "Measured on BeTe (zincblende, F-43m): band gap 2.7 eV."], "structure": {"cell": {"a": 3.862, "c": 6.011}, "sites": [["Be", "2a", 0, 0, 0], ["Te", "2c", "1/3", "2/3", 0.25]], "relaxed_in": "r²SCAN", "starting_structure": "a calculated one from the Materials Cloud three-dimensional crystals database, as copied in the data set Massive Atomic Diversity"}, "ground_state": {"method": "r²SCAN", "program": "dft", "energy_above_hull_meV_per_atom": 568, "band_gap_eV": 0.0, "band_gap_with_spin_orbit_eV": 0.0, "magnetic_order": "none"}, "notes_on_the_results": {"notes": ["When HSE06 is made self-consistent with spin–orbit coupling, there is still no gap.", "The remaining notes are on the crystal's structure and ground state.", "The crystal lies 568 meV per atom above another structure of this formula, one from the Materials Project in space group F-43m."]}, "run_times": {"this_property": ["HSE06 single point with band energies (4 atoms, 245 k-points, bands at 4 k-points): 68 s on 16 vCPUs (AMD EPYC).", "r²SCAN+SOC single point with band energies (4 atoms, 486 k-points, with a search for the band edges over many further k-points): 6 s on 16 vCPUs (AMD EPYC).", "HSE06+SOC single point with band energies (4 atoms, 245 k-points, bands at 2 k-points): 84 s on 16 vCPUs (AMD EPYC).", "Together these used 42 vCPU-minutes."]}}